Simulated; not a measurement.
{"pair": "Ag–Ag", "atomic_numbers": [47, 47], "series": ["Short-range repulsion between Ag and another atom", "Short-range repulsion between two atoms of one element"], "about": "The energy of two neutral atoms as they're pushed together, over that of the separate atoms in the same method. It sets how an ion scatters and slows in plasma etching, sputtering and implantation. Each value is that of the lowest electronic state found with the nuclei at rest. A real collision can be too fast to stay in that state, and can eject electrons, and in a solid the neighbours change the last few eV.", "method": "All-electron calculations in PySCF, spin-unrestricted, with scalar relativity (spin-free X2C), Gaussian nuclei, density fitting and no spin–orbit coupling. The basis is Dyall's uncontracted all-electron triple-zeta one, to which we added even-tempered diffuse functions, and d and f functions in its gaps. It has no counterpoise correction. Of the functionals, r²SCAN is the main one, and only ωB97M-V has a term for dispersion.", "search": "At each distance r²SCAN searched the spins and the numbers of filled σ, π, δ and φ orbitals, in the like double-zeta basis, with real orbitals and the symmetry C2v. It moved one electron at a time, tried the neighbouring distances' configurations and orbitals, and tried opposite spins on the two atoms. The other methods ranked up to twelve of its configurations within 2 eV of its lowest, in that basis. Its own lowest few and each of theirs were then run in the triple-zeta basis, where each method gives its lowest. They all start from r²SCAN's orbitals, so they can miss a state that it puts higher or lacks, as where Hartree–Fock would part the two spins further, or slide into another of the same symmetry. No solution's stability was tested, so one may be a saddle point, and too high. For each free atom, up to eight within 2 eV were run in every method. A d-block atom was also run from every high-spin filling of its s and d orbitals, and of their hybrids. Under about 100 eV, Hartree–Fock then made a like search of its own for the pair, and gives the lower of its two results. MP2 and CCSD(T) weren't run on that search's states.", "correlated_methods": "CCSD(T) is unrestricted MP2 in the triple-zeta basis, plus the difference between CCSD(T) and MP2 in the double-zeta one, without its highest empty orbitals. For the pair it's the lowest over the configurations that are lowest in r²SCAN, ωB97M-V or MP2. A run with an amplitude over 0.6 has broken down, and isn't counted, for the pair or for an atom. CCSD(T) also needs the same Hartree–Fock determinant in both bases. So under 100 eV it isn't given where a jump in the difference between their MP2 correlation energies suggests otherwise, as at about 0.2% of points. MP2 and CCSD(T) correlate the outer 34 of the 94 electrons, and are given only at distances where a gap still lies between those and the rest. In MP2 tests of four heavy pairs that freeze shallow shells, that raised the repulsion by up to 4% at 20 to 110 eV, and by up to 16% at a few eV.", "formulas": "ZBL, Kr–C and Molière aren't calculations of this pair. They're the general screened Coulomb formulas that simulators of sputtering and implantation use, with the last two on Firsov's screening length, as in SDTrimSP's manual (Mutzke et al., report IPP 2019-02).", "numerical_checks": "A sample of 89 pairs was searched again, about twice as widely. Atoms with open d shells are the hardest to search, and there is one such atom in 39 of those pairs, and two in 14. Of the sample's 1845 distances, the second search was over 0.05 eV lower at 5 (at worst by 0.08 eV, for Mg–La at 2.2 Å, or 4% of its energy of 2.11 eV), and the first at 4 (at worst by 0.12 eV, for Br–Zr at 2 Å, or 7.1% of its energy of -1.67 eV). At 24 test geometries of 12 pairs, a much finer grid, exact integrals on the same density, and dropping fewer nearly dependent functions each moved r²SCAN's repulsion by at most 0.004 eV, and at most 0.7%.", "lab_check": "This sort of pair hasn't been checked against measurements, which we have only for pairs of noble gases. Pairs of noble gases missed our check against 26 curves of 14 pairs, which were fitted to the scattering of fast beams between 1954 and 1974, and mostly come from one review (Leonas, Sov. Phys. Usp. 15, 266 (1973)). At the middles of those curves, from 0.4 to 78 eV, r²SCAN's closest approach is off by a mean 5.4% (the mark was 5%, the signed mean is +3.7% and the worst 13%), CCSD(T)'s by 5.4% and the ZBL formula's by 9.7%. In its changes between pairs, of a mean 0.61 Å, r²SCAN is off by 21% (the mark was a third), with the right sign in 219 of the 222 over 0.1 Å.", "free_atoms_in_r²SCAN": {"Ag": {"spin": 1, "highest_filled_level_eV": -4.94}}, "energies_eV": [{"distance_Å": 0.35, "r²SCAN": 8611.0, "LDA": 8587.1, "PBE0": 8605.7, "ωB97M-V": 8611.2, "Hartree–Fock": 8624.6, "ZBL": 8677.9, "Kr–C": 8110.8, "Molière": 9103.7}, {"distance_Å": 0.4, "r²SCAN": 5916.5, "LDA": 5896.9, "PBE0": 5912.6, "ωB97M-V": 5916.8, "Hartree–Fock": 5927.6, "ZBL": 5996.3, "Kr–C": 5573.5, "Molière": 6540.2}, {"distance_Å": 0.45, "r²SCAN": 4253.4, "LDA": 4237.8, "PBE0": 4251.1, "ωB97M-V": 4254.5, "Hartree–Fock": 4263.8, "ZBL": 4259.9, "Kr–C": 3931.7, "Molière": 4800.6}, {"distance_Å": 0.5, "r²SCAN": 3155.2, "LDA": 3142.5, "PBE0": 3153.6, "ωB97M-V": 3156.6, "Hartree–Fock": 3165.1, "ZBL": 3095.2, "Kr–C": 2834.5, "Molière": 3579.8}, {"distance_Å": 0.6, "r²SCAN": 1800.9, "LDA": 1789.8, "PBE0": 1799.1, "ωB97M-V": 1801.3, "Hartree–Fock": 1809.8, "ZBL": 1722.1, "Kr–C": 1552.0, "Molière": 2058.4}, {"distance_Å": 0.7, "r²SCAN": 1026.3, "LDA": 1018.2, "PBE0": 1025.0, "ωB97M-V": 1026.8, "Hartree–Fock": 1032.2, "ZBL": 1009.9, "Kr–C": 896.0, "Molière": 1220.8}, {"distance_Å": 0.8, "r²SCAN": 602.2, "LDA": 596.5, "PBE0": 601.4, "ωB97M-V": 602.6, "Hartree–Fock": 605.9, "ZBL": 615.8, "Kr–C": 537.6, "Molière": 739.8}, {"distance_Å": 0.9, "r²SCAN": 373.8, "LDA": 369.5, "PBE0": 373.4, "ωB97M-V": 374.2, "Hartree–Fock": 376.7, "ZBL": 387.3, "Kr–C": 331.8, "Molière": 455.6}, {"distance_Å": 1.0, "r²SCAN": 240.9, "LDA": 238.0, "PBE0": 241.2, "ωB97M-V": 242.1, "Hartree–Fock": 244.2, "ZBL": 249.9, "Kr–C": 209.2, "Molière": 284.1}, {"distance_Å": 1.1, "r²SCAN": 157.1, "LDA": 154.4, "PBE0": 157.5, "ωB97M-V": 158.4, "Hartree–Fock": 160.5, "MP2": 157.0, "CCSD(T)": 157.9, "ZBL": 164.9, "Kr–C": 133.9, "Molière": 179.0}, {"distance_Å": 1.2, "r²SCAN": 102.9, "LDA": 100.5, "PBE0": 103.4, "ωB97M-V": 104.0, "Hartree–Fock": 106.6, "MP2": 102.8, "CCSD(T)": 103.6, "ZBL": 111.0, "Kr–C": 86.77, "Molière": 113.7}, {"distance_Å": 1.3, "r²SCAN": 67.2, "LDA": 64.96, "PBE0": 67.94, "ωB97M-V": 68.47, "Hartree–Fock": 71.67, "MP2": 66.81, "CCSD(T)": 67.82, "ZBL": 76.12, "Kr–C": 56.76, "Molière": 72.72}, {"distance_Å": 1.4, "r²SCAN": 43.52, "LDA": 41.56, "PBE0": 44.27, "ωB97M-V": 44.77, "Hartree–Fock": 48.04, "MP2": 42.68, "CCSD(T)": 43.94, "ZBL": 53.06, "Kr–C": 37.41, "Molière": 46.79}, {"distance_Å": 1.5, "r²SCAN": 27.69, "LDA": 26.01, "PBE0": 28.34, "ωB97M-V": 28.74, "Hartree–Fock": 31.6, "MP2": 27.13, "CCSD(T)": 28.0, "ZBL": 37.54, "Kr–C": 24.81, "Molière": 30.26}, {"distance_Å": 1.6, "r²SCAN": 17.17, "LDA": 15.72, "PBE0": 17.72, "ωB97M-V": 18.0, "Hartree–Fock": 20.43, "MP2": 16.63, "CCSD(T)": 17.36, "ZBL": 26.93, "Kr–C": 16.53, "Molière": 19.66}, {"distance_Å": 1.8, "r²SCAN": 5.679, "LDA": 4.581, "PBE0": 6.125, "ωB97M-V": 6.225, "Hartree–Fock": 8.23, "MP2": 5.201, "CCSD(T)": 5.776, "ZBL": 14.36, "Kr–C": 7.437, "Molière": 8.39}, {"distance_Å": 2.0, "r²SCAN": 0.851, "LDA": -0.022, "PBE0": 1.22, "ωB97M-V": 1.206, "Hartree–Fock": 2.971, "MP2": 0.459, "CCSD(T)": 0.909, "ZBL": 7.966, "Kr–C": 3.39, "Molière": 3.625}, {"distance_Å": 2.2, "r²SCAN": -1.046, "LDA": -1.765, "PBE0": -0.75, "ωB97M-V": -0.833, "Hartree–Fock": 0.743, "MP2": -1.343, "CCSD(T)": -1.006, "ZBL": 4.554, "Kr–C": 1.561, "Molière": 1.583}, {"distance_Å": 2.4, "r²SCAN": -1.659, "LDA": -2.269, "PBE0": -1.43, "ωB97M-V": -1.55, "Hartree–Fock": -0.146, "MP2": -1.862, "CCSD(T)": -1.625, "ZBL": 2.664, "Kr–C": 0.725, "Molière": 0.697}], "closest_approach": {"about": "The turning point of a head-on collision with that energy in the centre-of-mass frame, by interpolating each method's energies.", "values": [{"energy_eV": 1, "distance_Å": {"r²SCAN": 1.99, "LDA": 1.936, "PBE0": 2.015, "ωB97M-V": 2.014, "Hartree–Fock": 2.167, "MP2": 1.964, "CCSD(T)": 1.994, "ZBL": 2.782, "Kr–C": 2.316, "Molière": 2.312}, "formulas'_errors_in_%_of_r²SCAN's_distance": {"ZBL": 39.8, "Kr–C": 16.4, "Molière": 16.2}, "of_the_methods_but_Hartree–Fock": {"spread_in_%_of_r²SCAN's_distance": 4.0, "against_ZBL": "all stop the atoms closer together"}}, {"energy_eV": 3, "distance_Å": {"r²SCAN": 1.888, "LDA": 1.851, "PBE0": 1.905, "ωB97M-V": 1.907, "Hartree–Fock": 1.998, "MP2": 1.871, "CCSD(T)": 1.891, "ZBL": 2.355, "Kr–C": 2.031, "Molière": 2.045}, "formulas'_errors_in_%_of_r²SCAN's_distance": {"ZBL": 24.7, "Kr–C": 7.6, "Molière": 8.3}, "of_the_methods_but_Hartree–Fock": {"spread_in_%_of_r²SCAN's_distance": 3.0, "against_ZBL": "all stop the atoms closer together"}}, {"energy_eV": 10, "distance_Å": {"r²SCAN": 1.703, "LDA": 1.681, "PBE0": 1.712, "ωB97M-V": 1.716, "Hartree–Fock": 1.758, "MP2": 1.694, "CCSD(T)": 1.706, "ZBL": 1.921, "Kr–C": 1.725, "Molière": 1.758}, "formulas'_errors_in_%_of_r²SCAN's_distance": {"ZBL": 12.8, "Kr–C": 1.3, "Molière": 3.2}, "of_the_methods_but_Hartree–Fock": {"spread_in_%_of_r²SCAN's_distance": 2.0, "against_ZBL": "all stop the atoms closer together"}}, {"energy_eV": 30, "distance_Å": {"r²SCAN": 1.483, "LDA": 1.47, "PBE0": 1.487, "ωB97M-V": 1.491, "Hartree–Fock": 1.512, "MP2": 1.478, "CCSD(T)": 1.485, "ZBL": 1.567, "Kr–C": 1.454, "Molière": 1.502}, "formulas'_errors_in_%_of_r²SCAN's_distance": {"ZBL": 5.7, "Kr–C": -2.0, "Molière": 1.3}, "of_the_methods_but_Hartree–Fock": {"spread_in_%_of_r²SCAN's_distance": 1.4, "against_ZBL": "all stop the atoms closer together"}}, {"energy_eV": 100, "distance_Å": {"r²SCAN": 1.207, "LDA": 1.201, "PBE0": 1.208, "ωB97M-V": 1.209, "Hartree–Fock": 1.216, "MP2": 1.206, "CCSD(T)": 1.208, "ZBL": 1.227, "Kr–C": 1.167, "Molière": 1.229}, "formulas'_errors_in_%_of_r²SCAN's_distance": {"ZBL": 1.7, "Kr–C": -3.3, "Molière": 1.8}, "of_the_methods_but_Hartree–Fock": {"spread_in_%_of_r²SCAN's_distance": 0.7, "against_ZBL": "all stop the atoms closer together"}}, {"energy_eV": 300, "distance_Å": {"r²SCAN": 0.949, "LDA": 0.947, "PBE0": 0.949, "ωB97M-V": 0.95, "Hartree–Fock": 0.952, "ZBL": 0.958, "Kr–C": 0.922, "Molière": 0.988}, "formulas'_errors_in_%_of_r²SCAN's_distance": {"ZBL": 0.9, "Kr–C": -2.9, "Molière": 4.1}, "of_the_methods_but_Hartree–Fock": {"spread_in_%_of_r²SCAN's_distance": 0.4, "against_ZBL": "all stop the atoms closer together"}}, {"energy_eV": 1000, "distance_Å": {"r²SCAN": 0.705, "LDA": 0.703, "PBE0": 0.705, "ωB97M-V": 0.705, "Hartree–Fock": 0.706, "ZBL": 0.702, "Kr–C": 0.679, "Molière": 0.739}, "formulas'_errors_in_%_of_r²SCAN's_distance": {"ZBL": -0.4, "Kr–C": -3.6, "Molière": 4.9}, "of_the_methods_but_Hartree–Fock": {"spread_in_%_of_r²SCAN's_distance": 0.2, "against_ZBL": "all stop the atoms farther apart"}}, {"energy_eV": 3000, "distance_Å": {"r²SCAN": 0.509, "LDA": 0.508, "PBE0": 0.509, "ωB97M-V": 0.509, "Hartree–Fock": 0.509, "ZBL": 0.505, "Kr–C": 0.4911, "Molière": 0.531}, "formulas'_errors_in_%_of_r²SCAN's_distance": {"ZBL": -0.7, "Kr–C": -3.4, "Molière": 4.4}, "of_the_methods_but_Hartree–Fock": {"spread_in_%_of_r²SCAN's_distance": 0.2, "against_ZBL": "all stop the atoms farther apart"}}]}, "momentum_transfer_cross_section": {"about": "The classical scattering integral of 1 − cos θ over the impact area, at that energy in the centre-of-mass frame, by our own quadrature. A calculated curve counts only where it's positive, so the pair's attraction is left out. The nuclear stopping is the energy that the moving atom loses to one at rest, integrated over the impact area, and so is that area times half its loss in a head-on collision. It's for the elements' mean masses, and leaves out electronic stopping.", "values": [{"energy_eV": 100, "area_Å²": {"r²SCAN": 5.25, "LDA": 5.19, "PBE0": 5.27, "ωB97M-V": 5.29, "Hartree–Fock": 5.36, "MP2": 5.24, "CCSD(T)": 5.27, "ZBL": 5.47, "Kr–C": 4.89, "Molière": 5.34}, "formulas'_errors_in_%_of_r²SCAN's_area": {"ZBL": 4.2, "Kr–C": -6.9, "Molière": 1.8}, "nuclear_stopping": {"Ag on Ag": {"energy_in_the_laboratory_eV": 200, "eV_Å²": {"r²SCAN": 525.0, "ZBL": 547.0}}}}, {"energy_eV": 300, "area_Å²": {"r²SCAN": 3.37, "LDA": 3.35, "PBE0": 3.37, "ωB97M-V": 3.37, "Hartree–Fock": 3.39, "ZBL": 3.4, "Kr–C": 3.13, "Molière": 3.55}, "formulas'_errors_in_%_of_r²SCAN's_area": {"ZBL": 1.0, "Kr–C": -6.9, "Molière": 5.6}, "nuclear_stopping": {"Ag on Ag": {"energy_in_the_laboratory_eV": 600, "eV_Å²": {"r²SCAN": 1010.0, "ZBL": 1020.0}}}}, {"energy_eV": 1000, "area_Å²": {"r²SCAN": 1.88, "LDA": 1.87, "PBE0": 1.88, "ωB97M-V": 1.88, "Hartree–Fock": 1.89, "ZBL": 1.89, "Kr–C": 1.77, "Molière": 2.08}, "formulas'_errors_in_%_of_r²SCAN's_area": {"ZBL": 0.3, "Kr–C": -6.1, "Molière": 10.4}, "nuclear_stopping": {"Ag on Ag": {"energy_in_the_laboratory_eV": 2000, "eV_Å²": {"r²SCAN": 1880.0, "ZBL": 1890.0}}}}, {"energy_eV": 3000, "area_Å²": {"r²SCAN": 1.04, "LDA": 1.04, "PBE0": 1.04, "ωB97M-V": 1.04, "Hartree–Fock": 1.04, "ZBL": 1.02, "Kr–C": 0.959, "Molière": 1.14}, "formulas'_errors_in_%_of_r²SCAN's_area": {"ZBL": -2.2, "Kr–C": -7.8, "Molière": 9.2}, "nuclear_stopping": {"Ag on Ag": {"energy_in_the_laboratory_eV": 6000, "eV_Å²": {"r²SCAN": 3120.0, "ZBL": 3050.0}}}}]}, "electronic_states": {"about": "In r²SCAN. The screening is the energy as a share of the bare nuclei's repulsion. The spin is the excess of electrons with one spin over those with the other, or 2S. Where S² is well over S(S + 1), the determinant mixes several spin states, and its spin needn't be the true ground state's. Other methods' spins are given where their lowest configuration's differs. A dipole is positive if the second atom's end is. The next configuration's energy is over the lowest's, and is given only where one that was run lies within 1 eV. It has to differ in its numbers of σ, π, δ or φ electrons, or of doubly filled orbitals.", "values": [{"distance_Å": 0.35, "screening": 0.0947, "electrons": "36 σ, 38 π, 16 δ, 4 φ", "spin": 4, "S²": 6.02, "highest_filled_level_eV": -3.85, "starts_tried": 28}, {"distance_Å": 0.4, "screening": 0.0744, "electrons": "36 σ, 38 π, 16 δ, 4 φ", "spin": 6, "S²": 12.03, "highest_filled_level_eV": -5.24, "spin_in_other_methods": {"LDA": 4}, "starts_tried": 24}, {"distance_Å": 0.45, "screening": 0.0602, "electrons": "36 σ, 38 π, 17 δ, 3 φ", "spin": 6, "S²": 12.03, "highest_filled_level_eV": -5.48, "spin_in_other_methods": {"LDA": 4}, "next_configuration_eV": 0.18, "starts_tried": 26}, {"distance_Å": 0.5, "screening": 0.0496, "electrons": "36 σ, 38 π, 18 δ, 2 φ", "spin": 6, "S²": 12.02, "highest_filled_level_eV": -5.32, "starts_tried": 27}, {"distance_Å": 0.6, "screening": 0.034, "electrons": "38 σ, 40 π, 16 δ", "spin": 0, "S²": 0.0, "highest_filled_level_eV": -5.2, "starts_tried": 13}, {"distance_Å": 0.7, "screening": 0.0226, "electrons": "38 σ, 40 π, 16 δ", "spin": 0, "S²": 0.0, "highest_filled_level_eV": -5.64, "starts_tried": 7}, {"distance_Å": 0.8, "screening": 0.0151, "electrons": "38 σ, 40 π, 16 δ", "spin": 0, "S²": 0.0, "highest_filled_level_eV": -6.18, "starts_tried": 8}, {"distance_Å": 0.9, "screening": 0.0106, "electrons": "38 σ, 40 π, 16 δ", "spin": 0, "S²": 0.0, "highest_filled_level_eV": -6.7, "next_configuration_eV": 0.27, "starts_tried": 16}, {"distance_Å": 1.0, "screening": 0.00757, "electrons": "37 σ, 41 π, 16 δ", "spin": 4, "S²": 6.01, "highest_filled_level_eV": -4.48, "next_configuration_eV": 0.01, "starts_tried": 17}, {"distance_Å": 1.1, "screening": 0.00543, "electrons": "36 σ, 42 π, 16 δ", "spin": 2, "S²": 2.02, "highest_filled_level_eV": -5.28, "spin_in_other_methods": {"ωB97M-V": 4, "Hartree–Fock": 4, "MP2": 4, "CCSD(T)": 4}, "next_configuration_eV": 0.05, "starts_tried": 19}, {"distance_Å": 1.2, "screening": 0.00388, "electrons": "37 σ, 41 π, 16 δ", "spin": 2, "S²": 2.01, "highest_filled_level_eV": -4.66, "spin_in_other_methods": {"LDA": 0}, "next_configuration_eV": 0.18, "starts_tried": 18}, {"distance_Å": 1.3, "screening": 0.00275, "electrons": "38 σ, 40 π, 16 δ", "spin": 0, "S²": 0.0, "highest_filled_level_eV": -4.32, "spin_in_other_methods": {"Hartree–Fock": 2}, "next_configuration_eV": 0.62, "starts_tried": 12}, {"distance_Å": 1.4, "screening": 0.00192, "electrons": "38 σ, 40 π, 16 δ", "spin": 0, "S²": 0.0, "highest_filled_level_eV": -4.21, "starts_tried": 13}, {"distance_Å": 1.5, "screening": 0.00131, "electrons": "38 σ, 40 π, 16 δ", "spin": 0, "S²": 0.0, "highest_filled_level_eV": -4.29, "starts_tried": 13}, {"distance_Å": 1.6, "screening": 0.000863, "electrons": "38 σ, 40 π, 16 δ", "spin": 0, "S²": 0.0, "highest_filled_level_eV": -4.61, "starts_tried": 10}, {"distance_Å": 1.8, "screening": 0.000321, "electrons": "38 σ, 40 π, 16 δ", "spin": 0, "S²": 0.0, "highest_filled_level_eV": -5.4, "starts_tried": 8}, {"distance_Å": 2.0, "screening": 5.35e-05, "electrons": "38 σ, 40 π, 16 δ", "spin": 0, "S²": 0.0, "highest_filled_level_eV": -5.51, "starts_tried": 8}, {"distance_Å": 2.2, "screening": -7.23e-05, "electrons": "38 σ, 40 π, 16 δ", "spin": 0, "S²": 0.0, "highest_filled_level_eV": -5.36, "starts_tried": 6}, {"distance_Å": 2.4, "screening": -0.000125, "electrons": "38 σ, 40 π, 16 δ", "spin": 0, "S²": 0.0, "highest_filled_level_eV": -5.23, "starts_tried": 6}]}, "convergence_with_the_basis": [{"distance_Å": 0.5, "r²SCAN_eV": {"double_zeta": 3185.0, "triple_zeta": 3155.2, "quadruple_zeta": 3140.2}, "triple_over_quadruple_in_%": 0.5}, {"distance_Å": 1.0, "r²SCAN_eV": {"double_zeta": 246.1, "triple_zeta": 240.9, "quadruple_zeta": 239.6}, "triple_over_quadruple_in_%": 0.5}, {"distance_Å": 1.5, "r²SCAN_eV": {"double_zeta": 28.06, "triple_zeta": 27.69, "quadruple_zeta": 27.6}, "triple_over_quadruple_in_%": 0.3}, {"distance_Å": 1.8, "r²SCAN_eV": {"double_zeta": 5.748, "triple_zeta": 5.679, "quadruple_zeta": 5.664}, "triple_over_quadruple_in_%": 0.3}], "against_VASP": {"about": "How close VASP's PAW files can come. These are other runs than those above: r²SCAN without spin and with Fermi smearing of 0.3 eV, for the pair and its atoms, so that both codes treat spin and occupations alike. The values are free energies. VASP had its PBE-made files, a cubic box of 11 Å and the stated cutoff. Its error is against PySCF with all electrons, and includes those of its frozen cores, its overlapping spheres, its cutoff and its box, and that of PySCF's basis. The box's reached 3.5% in tests with Cs, at 3 eV. VASP's error is given as a percentage only where the all-electron repulsion is over 3 eV. A null is a run that didn't converge or finish, as VASP's may not where its spheres overlap far.", "values": [{"distance_Å": 1.0, "all_electrons_eV": 241.0, "VASP_eV": {"Ag at 400 eV": 73.15, "Ag_pv at 400 eV": 220.6, "Ag_sv_GW at 900 eV": 283.6}, "error_in_%": {"Ag at 400 eV": -69.6, "Ag_pv at 400 eV": -8.5, "Ag_sv_GW at 900 eV": 17.7}}, {"distance_Å": 1.1, "all_electrons_eV": 157.0, "VASP_eV": {"Ag at 400 eV": 48.2, "Ag_pv at 400 eV": 136.5, "Ag_sv_GW at 900 eV": 170.8}, "error_in_%": {"Ag at 400 eV": -69.3, "Ag_pv at 400 eV": -13.1, "Ag_sv_GW at 900 eV": 8.8}}, {"distance_Å": 1.2, "all_electrons_eV": 102.6, "VASP_eV": {"Ag at 400 eV": 35.1, "Ag_pv at 400 eV": 87.78, "Ag_sv_GW at 900 eV": 106.1}, "error_in_%": {"Ag at 400 eV": -65.8, "Ag_pv at 400 eV": -14.5, "Ag_sv_GW at 900 eV": 3.4}}, {"distance_Å": 1.3, "all_electrons_eV": 67.15, "VASP_eV": {"Ag at 400 eV": 27.38, "Ag_pv at 400 eV": 58.35, "Ag_sv_GW at 900 eV": 68.04}, "error_in_%": {"Ag at 400 eV": -59.2, "Ag_pv at 400 eV": -13.1, "Ag_sv_GW at 900 eV": 1.3}}, {"distance_Å": 1.4, "all_electrons_eV": 43.55, "VASP_eV": {"Ag at 400 eV": 21.7, "Ag_pv at 400 eV": 39.36, "Ag_sv_GW at 900 eV": 43.89}, "error_in_%": {"Ag at 400 eV": -50.2, "Ag_pv at 400 eV": -9.6, "Ag_sv_GW at 900 eV": 0.8}}, {"distance_Å": 1.5, "all_electrons_eV": 27.75, "VASP_eV": {"Ag at 400 eV": 16.73, "Ag_pv at 400 eV": 26.29, "Ag_sv_GW at 900 eV": 27.93}, "error_in_%": {"Ag at 400 eV": -39.7, "Ag_pv at 400 eV": -5.3, "Ag_sv_GW at 900 eV": 0.6}}, {"distance_Å": 1.6, "all_electrons_eV": 17.24, "VASP_eV": {"Ag at 400 eV": 12.17, "Ag_pv at 400 eV": 16.98, "Ag_sv_GW at 900 eV": 17.33}, "error_in_%": {"Ag at 400 eV": -29.4, "Ag_pv at 400 eV": -1.5, "Ag_sv_GW at 900 eV": 0.5}}, {"distance_Å": 1.8, "all_electrons_eV": 5.771, "VASP_eV": {"Ag at 400 eV": 4.986, "Ag_pv at 400 eV": 5.882, "Ag_sv_GW at 900 eV": 5.787}, "error_in_%": {"Ag at 400 eV": -13.6, "Ag_pv at 400 eV": 1.9, "Ag_sv_GW at 900 eV": 0.3}}, {"distance_Å": 2.0, "all_electrons_eV": 0.943, "VASP_eV": {"Ag at 400 eV": 0.869, "Ag_pv at 400 eV": 0.986, "Ag_sv_GW at 900 eV": 0.945}}, {"distance_Å": 2.2, "all_electrons_eV": -0.957, "VASP_eV": {"Ag at 400 eV": -0.958, "Ag_pv at 400 eV": -0.941, "Ag_sv_GW at 900 eV": -0.958}}, {"distance_Å": 2.4, "all_electrons_eV": -1.577, "VASP_eV": {"Ag at 400 eV": -1.571, "Ag_pv at 400 eV": -1.564, "Ag_sv_GW at 900 eV": -1.575}}]}, "run_times": ["a free atom's levels in PySCF, in r²SCAN and then Hartree–Fock, to choose its frozen core (1 atoms): 4 s on 16 vCPUs (AMD EPYC).", "all-electron runs of a free atom in PySCF: a search of its configurations in r²SCAN, and then LDA, PBE0, ωB97M-V, Hartree–Fock, MP2 and CCSD(T) (1 atoms): 75 s on 16 vCPUs (AMD EPYC).", "all-electron runs of the pair at each distance in PySCF: a search of its configurations in r²SCAN, and then LDA, PBE0, ωB97M-V, Hartree–Fock, MP2 and CCSD(T) (2 atoms): 4,868 s on 32 vCPUs (AMD EPYC).", "a search of the pair's configurations, in all-electron Hartree–Fock in PySCF (2 atoms): 1,324 s on 16 vCPUs (AMD EPYC).", "all-electron runs of a free atom in PySCF, from each high-spin filling of its s and d orbitals: r²SCAN, LDA, PBE0, ωB97M-V, Hartree–Fock, MP2 and CCSD(T) (1 atoms): 29 s on 16 vCPUs (AMD EPYC).", "all-electron r²SCAN single points without spin in PySCF, of the pair and its atoms (2 atoms): 142 s on 16 vCPUs (AMD EPYC)."]}